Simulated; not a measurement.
{"formula": "Co3MnN4", "space_group": "I-42m", "property": "relaxed structure and formation energy", "method": {"name": "r²SCAN", "program": "dft", "known_error": "On magnetic metals in our tests, it missed measured formation enthalpies by 0.08 eV per atom and volumes by 2% on average. Its competing phases and elements may have used any of our builds. Put on one zero, their energies agreed within 0.13 meV per atom in nine of ten, but about one magnetic run in fifty ended in another state."}, "notes": ["A learned potential took the relaxation's first steps, and DFT finished it. No distortion of lower symmetry was looked for, except any that an order of spins or orbitals brings, so the crystal may be unstable against one.", "The hull is built from a list of measured and predicted phases of these elements, in the same method. Most of those were relaxed by a learned potential and then loosely by DFT, which in a few left the potential's cell as it was.", "In our tests the cohesive energies of 22 transition metals missed by 0.4 eV per atom on average, and a compound carries its elements' errors in proportion.", "The states at the Fermi level are averaged over about 0.1 eV.", "A label such as Co1 counts that element's sites, in the structure's order.", "Our list of phases has no other structure of this formula, so none was compared.", "r²SCAN can give a metal moments that are too large, or that the real one lacks, and can choose the wrong order.", "r²SCAN puts the magnetic metals Cr, Fe and Co too low in energy beside many of their compounds, so this crystal's energy above the hull may be too high."], "caution": "Some of these results are doubtful; see the notes after them.", "values": {"formation_energy_eV_per_atom": -0.046, "energy_above_hull_meV_per_atom": 106, "cohesive_energy_eV_per_atom": 4.62, "band_gap_eV": 0.0, "states_at_fermi_level_per_eV_per_atom": 0.31, "unenhanced_sommerfeld_coefficient_mJ_per_K2_per_mol_of_atoms": 0.72, "density_g_per_cm3": 6.03, "volume_Å3_per_atom": 9.9, "magnetic_order": "ferrimagnetic", "kind_of_order_is_decided_in_this_method": true, "net_moment_μB_per_formula_unit": 0.31, "dimensions_of_bonding": 3, "is_polar": false, "nearest_neighbours_Å": {"Mn–N": 1.8, "Co–N": 1.88}, "neighbours": {"Co1": "4 N at 1.89 Å [CoN₄ tetrahedron]", "Co2": "4 N at 1.88 Å [CoN₄ tetrahedron]", "Mn": "4 N at 1.80 Å [MnN₄ tetrahedron]", "N": "1 Mn at 1.80 Å and 3 Co (2 at 1.88 and 1 at 1.89 Å)"}, "shortest_distances_of_other_pairs_Å": {"Co–Co": 3.03, "Co–Mn": 3.03}, "lowest_mixture_of_other_formulas": [{"formula": "N2", "space_group": "Pa-3", "share_of_atoms": 0.375, "formation_energy_eV_per_atom": -0.016, "structure_is_from": "the Materials Project"}, {"formula": "Co", "share_of_atoms": 0.375}, {"formula": "MnN", "space_group": "Fm-3m", "share_of_atoms": 0.25, "formation_energy_eV_per_atom": -0.587, "structure_is_from": "the Materials Project"}], "energy_above_that_mixture_meV_per_atom": 106}, "structure": {"cell": {"a": 4.291, "c": 8.602}, "sites": [["Co", "2a", 0, 0, 0], ["Co", "4d", 0, 0.5, 0.25], ["Mn", "2b", 0, 0, 0.5], ["N", "8i", 0.2413, 0.2413, 0.3785]], "relaxed_in": "r²SCAN", "before_relaxation": {"source": "a calculated one from the Alexandria database", "space_group": "I-42m", "cell": {"a": 4.255, "c": 8.516}, "sites": [["Co", "2a", 0, 0, 0], ["Co", "4d", 0, 0.5, 0.25], ["Mn", "2b", 0, 0, 0.5], ["N", "8i", 0.2452, 0.2452, 0.3776]]}}, "notes_on_the_results": {"notes": ["Through its 4 N, each Co shares corners with 8 Co (Co–N–Co 108°) and 4 Mn. Through its 4 N, Mn shares corners with 12 Co.", "The formation energy is relative to ferromagnetic fcc Co (lower in r²SCAN than its usual form), antiferromagnetic δ-Mn (lower in r²SCAN than its usual form) and N₂ molecules.", "Against the structure on which the magnetic orders were first compared, the lowest one's relaxation strains the crystal by up to 1.2%."]}, "run_times": {"relaxation_and_ground_state": ["The learned potential PET-OMat, first guess at the structure, which DFT may not use (8 atoms): 9 s on 4 vCPUs (AMD EPYC).", "r²SCAN single point (8 atoms, 128 k-points, spin-polarised): 1.7 min on 4 vCPUs (AMD EPYC).", "r²SCAN relaxation, 5 runs (spin-polarised): from 15 s (8 atoms, 432 k-points, 7 steps) to 52 s (16 atoms, 7×7×7 k-mesh, 9 steps) on 16 vCPUs (AMD EPYC), summing to 2.1 min.", "r²SCAN single point, 15 runs (8 atoms): from 10 s (600 k-points, light settings) to 40 s (600 k-points, spin-polarised, light settings) on 4 vCPUs (AMD EPYC), summing to 5.4 min.", "r²SCAN single point, 8 runs (16 atoms, spin-polarised): from 11 s to 29 s (both of those: 300 k-points, light settings) on 16 vCPUs (AMD EPYC), summing to 2.4 min.", "r²SCAN single point with band energies (8 atoms, 1,024 k-points, bands at 307 k-points, spin-polarised): 18 s on 16 vCPUs (AMD EPYC).", "Together these used 1.8 vCPU-hours."]}}